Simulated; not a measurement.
{"material": "amorphous SiO₂/largely crystalline HfO₂ with an oxide layer of 75% Mo and 25% P", "family": "dipole layers between amorphous silica and largely crystalline hafnia", "design": {"dopant": "Mo", "codopant": "P", "share": 25}, "added_cations_1e14_per_cm2": {"Mo": 5.44, "P": 1.81}, "method": "Learned potentials made this structure. NEP89 quenched the two films, and PET-MAD relaxed them, and then, with every mass set to 25 u, melted the middle of the stack at 5000 K, held it at 3200 K for 4.5 ps, cooled it to 1400 K in 9 ps and then to 100 K, and relaxed it. r²SCAN at 500 eV (PAW, Γ point, dipole correction) then relaxed it for up to 12 steps, towards 0.12 eV/Å. Atoms tagged 0 stayed where the potentials put them, and those tagged 2 moved as one body. The undoped stacks' and crystalline oxides' values were calculated beforehand in the DFT code, with the same PAW files. A threshold shift is the vacuum step of a blank, which is the same stack with a layer of HfO₂, less this stack's. In trials with P alone, no chain of bonds joined the silica to the hafnia in 3 of 16 cells. The shift of such a cell is that of two separate faces with the oxide between them, and not of a bonded gate stack.", "check_against_measurements": "This method missed its check: for six elements, differences between mean shifts were 0.32 V off, where 0.25 was allowed and predicting no change gives 0.44. That supports a large change's direction, and not its size. The other quantities are unchecked. No measured shift was compared for Mo. No measured shift was compared for P.", "limits": "There is no silicon channel, gate metal or fixed charge, and the layer was put at the interface by hand. The potentials have no explicit long-range electrostatics. PET-MAD's energies favour large dipoles more than r²SCAN's do, so it probably exaggerates differences between layers. The slab's free faces can set its gap. The melt's height is fixed by an assumed volume for each oxide, which the added thickness mostly repeats.", "note": "This is one small glass. Its step scatters from glass to glass by 0.6 to 1.2 V, depending on the layer, so only the mean of many is a prediction. A state's shares are as the DFT code divides it among the atoms, and another division would give other shares.", "zero_of_the_shifts": "The blank only adds HfO₂ to HfO₂, which should shift nothing, yet its vacuum step lies 0.26 ± 0.05 V from that of the stack with no layer, for an unknown cause. So the zero of these shifts is unsure by about that much, and those from the blank were mostly more negative than the measured ones. This layer's mean shift is negative from the blank and positive from the stack with no layer, so the calculation doesn't show which way it moves a threshold.", "r2SCAN": {"vacuum_step_hafnia_less_silica_eV": 0.841, "slab_gap_eV": 1.059, "highest_filled_state_shares": {"O": 0.95, "Si": 0.0, "Hf": 0.05, "Mo": 0.0, "P": 0.0}, "lowest_empty_state_shares": {"O": 0.38, "Si": 0.01, "Hf": 0.02, "Mo": 0.59, "P": 0.0}, "threshold_shift_V": -1.848, "largest_force_left_eV_per_angstrom": 0.073, "dopants": {"Mo": {"effective_coordination_number": 3.68, "oxygen_bond_angstrom": 1.769, "share_of_its_oxygens_on_Si": 0.17, "share_of_its_oxygens_on_Hf": 0.39}, "P": {"effective_coordination_number": 3.79, "oxygen_bond_angstrom": 1.533, "share_of_its_oxygens_on_Si": 0.25, "share_of_its_oxygens_on_Hf": 0.38}}, "Si_O_Si_bridges": 44, "oxygens_on_one_Si": 8, "O_O_bonds": 0}, "structure_from_the_learned_potentials": {"cell_angstrom": [10.5, 10.5, 31.0], "elements": "O Si O Si O O O O O O Si O Si O O O O Si O Si O O O Si O O Si O O O O Si Si Si O O Si O Si O O O O O O O Si Si Si O Si O Si Si O Si O O O O Si O Si Si O O O O O O Si O O Hf O O Hf Hf Hf Hf O Hf O O Hf O Hf Hf Hf Hf O Hf O O O Hf O O Hf Hf O O O O O O O O O O O Hf Hf O O O O O Hf O Hf Hf O Hf Hf O O O Hf O O O O O O O Hf O O O O O O O Mo O P Mo O O Mo O O O Mo O O O O O O O O O O Mo O Mo O O O O O P O", "tags": "0111001110100100101001000110011000001110001100011101000001111011111110112112122221121222211112211221122221221212112122212112111222211211111212111111111111111111111111111111111", "positions_angstrom": [[3.092, 1.121, 7.801], [0.296, 8.281, 11.66], [5.216, 6.024, 10.117], [5.798, 9.048, 10.95], [2.183, 6.984, 6.01], [3.866, 6.94, 8.05], [1.858, 2.479, 9.514], [10.428, 7.035, 10.714], [10.34, 3.03, 13.94], [9.058, 6.115, 8.719], [2.892, 9.677, 11.098], [5.565, 9.463, 7.642], [1.804, 0.98, 8.766], [0.369, 4.608, 9.582], [3.583, 2.873, 5.987], [0.832, 9.074, 6.648], [9.583, 1.528, 10.14], [8.568, 6.41, 7.208], [2.032, 10.42, 9.944], [7.041, 9.083, 8.204], [3.903, 4.361, 8.284], [10.394, 7.892, 13.168], [1.005, 6.893, 8.321], [4.42, 4.039, 6.77], [9.868, 6.897, 6.319], [5.944, 7.795, 11.92], [6.908, 1.22, 11.808], [9.535, 0.22, 5.64], [8.294, 2.97, 8.269], [0.59, 1.164, 12.316], [4.267, 9.151, 10.422], [8.001, 0.454, 6.173], [0.483, 0.132, 6.375], [3.167, 1.306, 6.196], [6.786, 10.088, 5.435], [8.024, 4.979, 6.586], [1.694, 3.93, 10.221], [7.031, 5.514, 11.96], [8.317, 4.669, 12.34], [7.524, 7.674, 7.45], [7.779, 2.079, 5.994], [0.487, 0.898, 7.822], [6.927, 8.967, 9.795], [9.55, 5.459, 12.979], [7.997, 10.326, 7.702], [5.934, 3.531, 6.976], [3.774, 6.914, 6.406], [8.407, 2.629, 9.858], [1.056, 2.588, 12.949], [1.901, 8.508, 11.583], [7.532, 3.424, 6.918], [4.481, 5.756, 12.707], [3.947, 5.738, 9.157], [5.308, 9.598, 6.046], [4.627, 8.132, 5.694], [0.841, 7.464, 6.797], [4.285, 0.281, 5.628], [7.012, 1.891, 10.34], [6.092, 10.356, 11.848], [9.954, 9.599, 11.219], [9.782, 0.671, 11.508], [4.343, 5.45, 5.942], [0.015, 6.162, 9.371], [5.612, 6.226, 11.692], [8.65, 3.777, 11.024], [1.666, 5.982, 13.653], [1.406, 3.64, 11.797], [2.739, 5.218, 10.171], [8.419, 0.986, 12.398], [1.712, 0.873, 5.563], [0.12, 6.403, 13.794], [7.78, 3.742, 13.66], [3.677, 3.082, 23.558], [3.54, 6.139, 14.403], [7.742, 7.156, 16.484], [8.877, 8.328, 25.513], [1.144, 8.332, 20.125], [10.174, 3.077, 25.141], [2.263, 8.33, 24.04], [4.926, 3.078, 25.143], [6.398, 10.078, 23.751], [6.559, 8.532, 20.222], [2.968, 4.536, 15.625], [8.926, 6.577, 23.555], [9.201, 10.103, 21.45], [8.877, 1.33, 25.513], [10.174, 6.577, 25.141], [10.175, 10.077, 25.142], [7.511, 1.328, 24.037], [6.856, 1.319, 19.934], [2.438, 8.32, 21.923], [6.737, 4.79, 20.032], [4.236, 1.346, 15.136], [8.926, 10.077, 23.556], [3.628, 8.331, 25.516], [1.308, 4.984, 20.09], [5.085, 6.551, 15.755], [3.628, 4.834, 25.517], [2.262, 4.831, 24.041], [3.693, 6.523, 21.444], [7.794, 4.8, 21.84], [0.818, 4.828, 25.563], [3.628, 1.331, 25.516], [8.878, 4.829, 25.514], [1.149, 6.58, 23.752], [2.528, 1.083, 21.899], [8.928, 3.078, 23.555], [6.071, 8.327, 25.561], [0.075, 10.152, 19.894], [6.399, 3.077, 23.752], [7.898, 10.063, 19.813], [4.925, 10.077, 25.142], [1.357, 1.184, 20.302], [7.742, 8.414, 21.897], [6.07, 1.328, 25.564], [7.608, 6.682, 19.99], [1.148, 3.078, 23.754], [1.149, 10.08, 23.753], [7.512, 4.828, 24.038], [7.722, 1.313, 21.802], [2.261, 1.329, 24.041], [9.125, 6.584, 21.434], [10.251, 8.343, 21.65], [7.511, 8.328, 24.038], [3.74, 9.953, 21.437], [6.401, 5.189, 18.0], [0.554, 3.053, 19.99], [3.677, 10.079, 23.557], [4.925, 6.577, 25.141], [6.398, 6.577, 23.75], [3.677, 6.581, 23.557], [10.291, 4.858, 21.612], [5.432, 0.032, 20.474], [0.82, 8.328, 25.565], [2.365, 2.448, 13.888], [10.307, 1.331, 21.743], [9.341, 3.109, 21.455], [2.392, 4.996, 21.813], [10.484, 6.565, 19.912], [0.82, 1.327, 25.565], [3.858, 8.2, 13.913], [6.07, 4.827, 25.563], [2.526, 6.766, 19.824], [10.276, 6.507, 15.403], [0.935, 6.79, 16.856], [4.329, 2.561, 17.272], [6.416, 3.006, 14.074], [3.734, 9.913, 14.241], [3.243, 4.259, 18.934], [9.591, 0.709, 15.416], [5.188, 0.615, 16.753], [3.339, 10.494, 12.474], [4.951, 8.195, 21.325], [2.311, 9.978, 15.105], [6.237, 6.746, 17.119], [1.006, 5.345, 17.81], [4.1, 10.33, 17.729], [5.81, 8.027, 18.336], [3.1, 1.81, 19.314], [2.531, 9.861, 19.888], [7.046, 1.997, 15.079], [5.321, 3.84, 14.583], [0.696, 8.156, 17.922], [5.361, 9.812, 15.421], [9.248, 3.113, 16.572], [2.99, 2.784, 15.621], [5.37, 2.914, 19.522], [9.07, 2.278, 15.134], [7.991, 3.078, 19.876], [2.46, 7.094, 16.064], [6.589, 0.951, 17.782], [6.034, 2.22, 12.777], [1.7, 2.292, 16.56], [3.956, 2.949, 18.84], [5.168, 5.383, 20.908]]}, "structure_after_r2SCAN": {"cell_angstrom": [10.5, 10.5, 31.0], "elements": "O Si O Si O O O O O O Si O Si O O O O Si O Si O O O Si O O Si O O O O Si Si Si O O Si O Si O O O O O O O Si Si Si O Si O Si Si O Si O O O O Si O Si Si O O O O O O Si O O Hf O O Hf Hf Hf Hf O Hf O O Hf O Hf Hf Hf Hf O Hf O O O Hf O O Hf Hf O O O O O O O O O O O Hf Hf O O O O O Hf O Hf Hf O Hf Hf O O O Hf O O O O O O O Hf O O O O O O O Mo O P Mo O O Mo O O O Mo O O O O O O O O O O Mo O Mo O O O O O P O", "tags": "0111001110100100101001000110011000001110001100011101000001111011111110112112122221121222211112211221122221221212112122212112111222211211111212111111111111111111111111111111111", "positions_angstrom": [[3.092, 1.121, 7.801], [0.307, 8.191, 11.629], [5.224, 6.004, 10.088], [5.778, 8.968, 10.93], [2.183, 6.984, 6.01], [3.866, 6.94, 8.05], [1.88, 2.457, 9.52], [10.417, 6.933, 10.714], [10.33, 2.924, 13.914], [9.058, 6.115, 8.719], [2.885, 9.585, 11.016], [5.565, 9.463, 7.642], [1.804, 0.98, 8.766], [0.385, 4.564, 9.493], [3.583, 2.873, 5.987], [0.832, 9.074, 6.648], [9.575, 1.428, 10.077], [8.568, 6.41, 7.208], [2.033, 10.371, 9.887], [7.041, 9.083, 8.204], [3.903, 4.361, 8.284], [10.445, 7.8, 13.141], [1.005, 6.893, 8.321], [4.42, 4.039, 6.77], [9.868, 6.897, 6.319], [5.91, 7.727, 11.915], [6.901, 1.121, 11.752], [9.535, 0.22, 5.64], [8.294, 2.97, 8.269], [0.576, 1.102, 12.247], [4.265, 9.057, 10.347], [8.001, 0.454, 6.173], [0.483, 0.132, 6.375], [3.167, 1.306, 6.196], [6.786, 10.088, 5.435], [8.024, 4.979, 6.586], [1.685, 3.913, 10.207], [7.053, 5.464, 11.856], [8.295, 4.589, 12.297], [7.524, 7.674, 7.45], [7.779, 2.079, 5.994], [0.487, 0.898, 7.822], [6.929, 8.921, 9.787], [9.547, 5.371, 12.878], [7.997, 10.326, 7.702], [5.934, 3.531, 6.976], [3.774, 6.914, 6.406], [8.398, 2.534, 9.832], [1.034, 2.523, 12.898], [1.903, 8.394, 11.455], [7.532, 3.424, 6.918], [4.508, 5.595, 12.664], [3.947, 5.738, 9.157], [5.308, 9.598, 6.046], [4.627, 8.132, 5.694], [0.841, 7.464, 6.797], [4.285, 0.281, 5.628], [7.007, 1.768, 10.269], [6.051, 10.283, 11.816], [9.968, 9.507, 11.174], [9.779, 0.579, 11.454], [4.343, 5.45, 5.942], [0.02, 6.121, 9.349], [5.614, 6.151, 11.676], [8.636, 3.654, 11.01], [1.647, 5.806, 13.548], [1.319, 3.608, 11.754], [2.733, 5.204, 10.162], [8.41, 0.872, 12.33], [1.712, 0.873, 5.563], [0.124, 6.276, 13.714], [7.747, 3.714, 13.631], [3.402, 2.614, 23.428], [3.507, 5.985, 14.354], [7.76, 6.578, 16.511], [8.603, 7.861, 25.382], [0.898, 7.878, 20.051], [9.9, 2.61, 25.011], [1.988, 7.862, 23.91], [4.652, 2.61, 25.012], [6.123, 9.61, 23.62], [6.308, 8.099, 20.105], [2.969, 4.343, 15.554], [8.652, 6.109, 23.425], [8.95, 9.646, 21.338], [8.602, 0.863, 25.382], [9.899, 6.109, 25.01], [9.901, 9.609, 25.011], [7.236, 0.86, 23.907], [6.604, 0.867, 19.857], [2.176, 7.859, 21.793], [6.468, 4.338, 19.922], [4.136, 1.097, 15.016], [8.652, 9.609, 23.425], [3.354, 7.863, 25.386], [1.032, 4.537, 19.965], [5.116, 6.333, 15.571], [3.353, 4.367, 25.387], [1.987, 4.363, 23.911], [3.43, 6.054, 21.327], [7.527, 4.342, 21.704], [0.544, 4.36, 25.433], [3.353, 0.863, 25.385], [8.603, 4.362, 25.383], [0.874, 6.112, 23.622], [2.268, 0.632, 21.753], [8.653, 2.61, 23.424], [5.796, 7.859, 25.431], [-0.184, 9.683, 19.79], [6.125, 2.61, 23.622], [7.646, 9.632, 19.693], [4.651, 9.609, 25.012], [1.09, 0.731, 20.176], [7.476, 7.956, 21.755], [5.795, 0.86, 25.433], [7.326, 6.226, 19.854], [0.874, 2.61, 23.623], [0.874, 9.612, 23.622], [7.238, 4.36, 23.907], [7.464, 0.863, 21.69], [1.986, 0.862, 23.911], [8.854, 6.13, 21.303], [9.985, 7.875, 21.55], [7.236, 7.861, 23.908], [3.477, 9.493, 21.316], [6.075, 4.765, 17.88], [0.28, 2.604, 19.837], [3.402, 9.612, 23.427], [4.65, 6.11, 25.011], [6.123, 6.11, 23.62], [3.403, 6.113, 23.427], [10.021, 4.412, 21.473], [5.173, -0.409, 20.37], [0.545, 7.861, 25.435], [2.39, 2.36, 13.749], [10.045, 0.882, 21.607], [9.076, 2.66, 21.333], [2.115, 4.533, 21.662], [10.209, 6.127, 19.765], [0.545, 0.86, 25.435], [3.701, 8.015, 13.778], [5.795, 4.359, 25.433], [2.271, 6.31, 19.701], [10.235, 6.306, 15.295], [0.882, 6.496, 16.765], [4.146, 2.192, 17.189], [6.442, 2.882, 14.028], [3.597, 9.727, 14.14], [2.989, 3.829, 18.835], [9.637, 0.65, 15.533], [4.992, 0.289, 16.672], [3.297, 10.395, 12.381], [4.668, 7.727, 21.121], [2.14, 9.796, 14.952], [6.173, 6.34, 17.032], [0.892, 5.008, 17.636], [3.895, 9.973, 17.608], [5.722, 7.695, 18.136], [2.822, 1.363, 19.131], [2.283, 9.411, 19.759], [7.126, 1.84, 14.956], [5.313, 3.615, 14.601], [0.536, 7.81, 17.836], [5.19, 9.532, 15.288], [9.2, 3.088, 16.559], [2.949, 2.593, 15.533], [5.091, 2.462, 19.456], [9.093, 2.185, 15.157], [7.726, 2.626, 19.749], [2.431, 6.876, 16.0], [6.409, 0.584, 17.67], [6.068, 2.165, 12.693], [1.559, 2.144, 16.343], [3.697, 2.521, 18.765], [4.898, 4.898, 20.801]]}, "run_times": ["melt and quench of 2 cells with the learned potential PET-MAD, 64 runs (175 atoms): 2,249 to 5,786 s each on 4 vCPUs (AMD EPYC, Intel Xeon).", "r²SCAN relaxation, 127 runs (175 atoms): 171 to 1,363 s each on 16 vCPUs (AMD EPYC, Intel Xeon).", "HSE06 single point, 3 runs (175 atoms): 626 to 751 s each on 16 vCPUs (AMD EPYC).", "r²SCAN relaxation (175 atoms): 1,046 s on 16 vCPUs (Intel Xeon)."]}